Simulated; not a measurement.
{"formula": "La2S3", "space_group": "Pnma", "property": "spin–orbit splittings at the band edges", "method": {"name": "r²SCAN with spin–orbit coupling", "program": "dft", "known_error": "In our tests on 11 semiconductors with no atom heavier than tellurium, r²SCAN's split-off energies were typically 5% under the measured ones (in Carrier and Wei, arXiv:cond-mat/0403409), while its gaps are usually too narrow, and its spin splittings have had only one test against measurement (Sakano et al., arXiv:1205.3005)."}, "notes": ["The bands, and so the gap, were made self-consistent with spin–orbit coupling, with no atom moved.", "The crystal has an inversion, which with time reversal keeps every level twofold, so no band's spins are split.", "The remaining notes are on the crystal's structure and ground state.", "The gap in r²SCAN+rVV10 is typically 20 to 30% too narrow, by our tests."], "caution": "The crystal's structure or ground state is in some doubt; see the notes after the results.", "values": {"r²SCAN_gap_without_the_coupling_eV": 1.32, "r²SCAN_gap_with_the_coupling_eV": 1.28, "valence_top_at": "Γ", "conduction_bottom_at": "Γ", "valence_spin_splitting_meV": 0, "valence_spin_splitting_coefficient_α_eV_Å": 0, "conduction_spin_splitting_meV": 0, "conduction_spin_splitting_coefficient_α_eV_Å": 0}, "measured": ["Measured on La2S3 (phase not stated): band gap 2.8 eV."], "structure": {"cell": {"a": 7.588, "b": 4.15, "c": 15.844}, "sites": [["La", "4c", 0.145, 0.25, 0.2045], ["La", "4c", 0.2645, 0.25, 0.9558], ["S", "4c", 0.0103, 0.25, 0.3903], ["S", "4c", 0.1463, 0.25, 0.7802], ["S", "4c", 0.3714, 0.25, 0.567]], "relaxed_in": "r²SCAN+rVV10", "starting_structure": "a measured one from the Crystallography Open Database"}, "ground_state": {"method": "r²SCAN+rVV10", "program": "dft", "energy_above_hull_meV_per_atom": 0, "magnetic_order": "none"}, "notes_on_the_results": {"notes": ["Without the coupling, neither edge is a threefold level that lies clear of the other bands, so no split-off energy is given.", "The remaining notes are on the crystal's structure and ground state.", "Learned potentials relaxed some other structures of this formula and put them higher, and DFT didn't calculate them, so one may still be lower."]}, "run_times": {"this_property": ["r²SCAN single point, 2 runs (20 atoms): 11 s (24 k-points) and 24 s (80 k-points) on 4 vCPUs (AMD EPYC).", "r²SCAN single point with band energies (20 atoms, 24 k-points, bands at 44 k-points): 10 s on 16 vCPUs (AMD EPYC).", "r²SCAN single point with band energies (20 atoms, 24 k-points, bands at 4 k-points): 13 s on 4 vCPUs (AMD EPYC).", "r²SCAN+SOC single point with band energies (20 atoms, 24 k-points, with a search for the band edges): 15 min on 16 vCPUs (Intel Xeon).", "Together these used 4.1 vCPU-hours."]}}